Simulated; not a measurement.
{"formula": "CaGa5", "space_group": "I4/mmm", "property": "optical response and colour of a metal", "method": {"name": "r²SCAN", "program": "dft", "known_error": "In our tests on 21 metals, its reflectance near 633 nm missed the measured one by 4 percentage points in the median, but by 19 to 28 in copper, TiN and AuAl₂, and in an earlier test by 38 in VN."}, "notes": ["The spectrum is that of independent particles, without local fields or spin–orbit coupling. The free electrons' damping isn't calculated, but taken as 0.1 eV. The transitions between bands are smeared by 0.1 eV, and their lifetimes, which would smooth peaks and dips, are left out.", "A reflectance is a flat surface's at normal incidence, and the colour is that of its mirror reflection in daylight. They and ε are means over polarisations. The film is free-standing and has that mean ε, and the sunlight is AM1.5G. The sphere is far smaller than the wavelength, and a value for a range is a mean over photon energy.", "The lowest plasmon is taken as the first energy at which ε₁ rises through zero with an ε₂ under 2, or under 5 if that zero is sharp. The strongest peak of energy loss can lie far higher. Over 8 eV ε₁ often grazes zero, so the plasmon can be many eV wide, and another zero could have counted. Its energy hasn't been tested against measurement."], "structure": {"cell": {"a": 4.302, "c": 25.858}, "sites": [["Ca", "4e", 0, 0, 0.1492], ["Ga", "4d", 0, 0.5, 0.25], ["Ga", "4e", 0, 0, 0.3051], ["Ga", "4e", 0, 0, 0.4], ["Ga", "8g", 0, 0.5, 0.0473]], "relaxed_in": "r²SCAN", "starting_structure": "a calculated one, made by putting other elements into a structure from the Materials Project or the Crystallography Open Database and relaxing it with the learned potential PET-OMat"}, "values": {"unscreened_plasma_energy_of_free_electrons_eV": 5.17, "least_unscreened_plasma_energy_over_polarisations_eV": 1.48, "polarisation_of_plasmon_and_onset": "across c", "lowest_plasmon_eV": 13.5, "interband_onset_eV": null, "reflectance_percent": {"450 nm": 61, "550 nm": 61, "633 nm": 60, "650 nm": 60}, "permittivity_at_633_nm": {"ε1": 0.05, "ε2": 29}, "interband_ε2": {"0.5 eV": 19, "0.75 eV": 21, "1 eV": 27, "1.25 eV": 37, "1.5 eV": 33, "2 eV": 28, "3 eV": 26, "5 eV": 5.8}, "colour_CIELAB": {"L*": 82, "a*": 0, "b*": 0, "C*": 0}, "sunlight_absorbed_by_an_opaque_piece_percent": 37, "daylight_through_a_10_nm_film_percent": 16, "width_of_hyperbolic_range_eV": 0.53, "absorption_of_a_small_sphere_in_water_um2_per_um3": {"400 to 700 nm": 9.7, "700 to 1350 nm": 3.9}, "mean_interband_ε2_from_800_to_2500_nm": 28}, "ground_state": {"method": "r²SCAN", "program": "dft", "energy_above_hull_meV_per_atom": 9, "magnetic_order": "none"}, "notes_on_the_results": {"notes": ["The free electrons' plasma energy is 5.17 eV (6.2 across c and 1.5 along c). The plasmon is given for light polarised across c, where the crystal conducts best. With the transitions between bands, the lowest plasmon lies at 13.50 eV, where that polarisation's ε₁ rises through zero and ε₂, with the free electrons' part, is 0.14.", "Up to 8 eV, the mean ε₂ of the transitions between bands has a local peak of 39 at 1.3 eV. For light polarised across c, the ε₂ of the transitions between bands is already over 1 at 0.3 eV, the lowest energy that is looked at, so no onset is given. A clear window, in which it stays under 1 just above the plasmon, is looked for only where the plasmon lies under 5 eV.", "At 633 nm, by axis, ε is −6.5 + 31i across c and 13 + 25i along c. Depending on the polarisation, it reflects 64% across c and 53% along c, a contrast of 12 points by the unrounded values.", "The absorption of a small sphere of it in water has no strong, clear peak between 0.5 and 5 eV, but rises to 72 μm² per μm³ by 5 eV. The sphere's plasmon needs ε₁ near −3.5 and a small ε₂.", "From 0.3 eV, the lowest energy that is looked at, to 0.83 eV the crystal is hyperbolic: ε₁ is negative for one polarisation and positive for another, and in both larger in size than ε₂. The loss matters least at 0.49 eV, where ε is −134 + 54i across c and 38 + 15i along c. Its upper end is set by the negative ε₁, and just beyond it ε is −28 + 28i across c."]}, "run_times": {"this_property": ["r²SCAN single point with independent-particle optics (12 atoms, 256 k-points, 128-point k-mesh for the optics, 155 bands, k·p interpolation between the k-points): 91 s on 4 vCPUs (AMD EPYC)."]}}